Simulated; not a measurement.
{"formula": "SrCo2Ga2B", "space_group": "P4/mmm", "property": "relaxed structure and formation energy", "method": {"name": "r²SCAN", "program": "dft", "known_error": "On magnetic metals in our tests, it missed measured formation enthalpies by 0.08 eV per atom and volumes by 2% on average. Its competing phases and elements may have used any of our builds. Put on one zero, their energies agreed within 0.13 meV per atom in nine of ten, but about one magnetic run in fifty ended in another state."}, "notes": ["A learned potential took the relaxation's first steps, and DFT finished it. No distortion of lower symmetry was looked for, except any that an order of spins or orbitals brings, so the crystal may be unstable against one.", "The hull is built from a list of measured and predicted phases of these elements, in the same method. Most of those were relaxed by a learned potential and then loosely by DFT, which in a few left the potential's cell as it was.", "In our tests the cohesive energies of 22 transition metals missed by 0.4 eV per atom on average, and a compound carries its elements' errors in proportion.", "The states at the Fermi level are averaged over about 0.1 eV.", "Our list of phases has no other structure of this formula, so none was compared.", "r²SCAN puts the magnetic metals Cr, Fe and Co too low in energy beside many of their compounds, so one that has been made can seem unstable, most of all where that element is among its competing phases. In our tests, the formation energies of CoSb, Co₂P, Zr₂Co, HfCo₂, FeGe, FeSi and Cr₃Si lay about 0.1 to 0.2 eV per atom above measured ones, but those of Pt's alloys with Cr or Fe (CrPt₃, FePt, FePt₃ and Fe₃Pt) lay about as far below.", "r²SCAN can give a metal moments that are too large, or that the real one lacks, and can choose the wrong order."], "values": {"formation_energy_eV_per_atom": -0.281, "energy_above_hull_meV_per_atom": 116, "cohesive_energy_eV_per_atom": 4.13, "band_gap_eV": 0.0, "states_at_fermi_level_per_eV_per_atom": 0.33, "unenhanced_sommerfeld_coefficient_mJ_per_K2_per_mol_of_atoms": 0.77, "density_g_per_cm3": 6.49, "volume_Å3_per_atom": 15.18, "magnetic_order": "antiferromagnetic", "kind_of_order_is_decided_in_this_method": true, "net_moment_μB_per_formula_unit": 0.0, "dimensions_of_bonding": 3, "is_polar": false, "nearest_neighbours_Å": {"Co–B": 1.98, "Co–Ga": 2.44, "Sr–B": 2.9}, "neighbours": {"Sr": "2 B at 2.90 Å and 8 Ga at 3.16 Å", "Co": "2 B at 1.98 Å (180° apart), 4 Ga at 2.44 Å and 4 Co at 2.80 Å", "Ga": "4 Co at 2.44 Å, 2 Ga at 2.86 and 2.93 Å, 4 B at 3.15 Å and 4 Sr at 3.16 Å", "B": "4 Co at 1.98 Å and 2 Sr at 2.90 Å [BCo₄Sr₂ octahedron]"}, "shortest_distances_of_other_pairs_Å": {"Sr–Co": 3.51, "Sr–Sr": 3.96}, "lowest_mixture_of_other_formulas": [{"formula": "SrGa2", "space_group": "P6/mmm", "share_of_atoms": 0.5, "formation_energy_eV_per_atom": -0.602, "structure_is_from": "the Materials Project"}, {"formula": "CoB", "space_group": "Pnma", "share_of_atoms": 0.333, "formation_energy_eV_per_atom": -0.287, "structure_is_from": "the Materials Project"}, {"formula": "Co", "share_of_atoms": 0.167}], "energy_above_that_mixture_meV_per_atom": 116}, "structure": {"cell": {"a": 3.964, "c": 5.797}, "sites": [["Sr", "1a", 0, 0, 0], ["Co", "2e", 0, 0.5, 0.5], ["Ga", "2h", 0.5, 0.5, 0.2531], ["B", "1b", 0, 0, 0.5]], "relaxed_in": "r²SCAN", "before_relaxation": {"source": "a calculated one from the Alexandria database", "space_group": "P4/mmm", "cell": {"a": 3.977, "c": 5.847}, "sites": [["Sr", "1a", 0, 0, 0], ["Co", "2e", 0, 0.5, 0.5], ["Ga", "2h", 0.5, 0.5, 0.2487], ["B", "1b", 0, 0, 0.5]]}}, "notes_on_the_results": {"notes": ["The formation energy is relative to fcc Sr (ferromagnetic in r²SCAN, unlike the real metal; the moments lower that metal by about 8 meV per Sr atom), ferromagnetic fcc Co (lower in r²SCAN than its usual form), α-Ga and α-rhombohedral B."]}, "run_times": {"relaxation_and_ground_state": ["The learned potential PET-OMat, first guess at the structure, which DFT may not use (6 atoms): 7 s on 4 vCPUs (AMD EPYC).", "r²SCAN single point, 10 runs: from 8 s (6 atoms, 490 k-points, light settings) to 38 s (6 atoms, 972 k-points, spin-polarised) on 4 vCPUs, summing to 3.1 min.", "r²SCAN single point, 9 runs (spin-polarised): from 5 s (12 atoms, 250 k-points, light settings) to 16 s (24 atoms, 128 k-points, light settings) on 16 vCPUs (AMD EPYC), summing to 1.7 min.", "r²SCAN relaxation, 4 runs (spin-polarised): from 8 s (6 atoms, 392 k-points, 5 steps) to 15 s (6 atoms, 1,200 k-points, 4 steps) on 16 vCPUs (AMD EPYC), summing to 51 s.", "r²SCAN single point with band energies (12 atoms, 600 k-points, bands at 126 k-points, spin-polarised): 23 s on 16 vCPUs (AMD EPYC).", "Together these used 59 vCPU-minutes."]}}